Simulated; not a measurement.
{"formula": "MgGa2SnN4", "space_group": "I-42m", "property": "electric field gradients and quadrupole couplings", "method": {"name": "r²SCAN", "program": "dft", "known_error": "In our tests on 74 crystals, 83 quadrupole couplings of various elements lay typically 10% from the measured ones, and within 25% four times in five, though small ones can be far off."}, "notes": ["The gradients are for atoms at rest. Vzz is the tensor's principal value of largest size. A coupling is the size of eQVzz/h, for the isotope's tabulated quadrupole moment Q (Stone, IAEA, INDC(NDS)-0833, 2021).", "Spin–orbit coupling is left out, which can move the gradients at and beside Sn. In our tests it moved some heavy elements' by next to nothing, and Bi's in Bi₂Se₃ by over half.", "The remaining notes are on the crystal's structure and ground state.", "The gap in r²SCAN is typically 20 to 30% too narrow, by our tests."], "structure": {"cell": {"a": 4.643, "c": 9.332}, "sites": [["Mg", "2a", 0, 0, 0], ["Ga", "4d", 0, 0.5, 0.25], ["Sn", "2b", 0, 0, 0.5], ["N", "8i", 0.2499, 0.2499, 0.1336]], "relaxed_in": "r²SCAN", "starting_structure": "a calculated one from the Alexandria database"}, "values": {"sites": {"Mg": {"Vzz_1e21_V_per_m2": -0.53, "asymmetry": 0.0, "isotope": "25Mg", "quadrupole_coupling_size_MHz": 2.56, "highest_NQR_line_MHz": 0.767}, "Ga": {"Vzz_1e21_V_per_m2": 1.88, "asymmetry": 0.0, "Vzz_axis": "along c", "isotope": "69Ga", "quadrupole_coupling_size_MHz": 7.78, "highest_NQR_line_MHz": 3.89}, "Sn": {"Vzz_1e21_V_per_m2": -4.92, "asymmetry": 0.0}, "N": {"Vzz_1e21_V_per_m2": -4.45, "asymmetry": 0.3, "isotope": "14N", "quadrupole_coupling_size_MHz": 2.2, "highest_NQR_line_MHz": 1.81}}}, "ground_state": {"method": "r²SCAN", "program": "dft", "energy_above_hull_meV_per_atom": 44, "magnetic_order": "none"}, "notes_on_the_results": {"notes": ["By Löwdin's projections, Ga's p orbital along the axis of Vzz holds 0.51 electrons, and the two across it 0.50 each on average. These counts move charge from anions to cations, so they compare only between sites with like neighbours, and to about 0.03 electron. In our tests an imbalance of under 0.2 electron followed the gradient poorly."]}, "run_times": {"this_property": ["r²SCAN single point with electric field gradients (8 atoms, 400 k-points): 8 s on 4 vCPUs (AMD EPYC).", "r²SCAN single point (8 atoms, 400 k-points): 10 s on 4 vCPUs (AMD EPYC).", "Together these used 72 vCPU-seconds."]}}